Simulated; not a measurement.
{"subject": "Diffusion of Ar along the Σ3 (111)[1-10] symmetric tilt boundary of Mo (bcc)", "series": ["Solutes and the host's own atoms diffusing along the Σ3 (111)[1-10] symmetric tilt boundary of Mo (bcc), in which the moving element changes", "Diffusion of Ar along grain boundaries of Mo (bcc), in which the boundary changes", "Diffusion of Ar along the Σ3 (111)[1-10] symmetric tilt boundary of metals, in which the host changes"], "method": "Plane-wave PAW r²SCAN, at a cutoff of 450 eV, with no spin–orbit coupling, zero-point energy, tunnelling or entropy. The periodic cell has 120 sites and one defect, 8.9 Å from its images. Its size is fixed, as are the atoms at its second boundary, 13.9 Å away. The perfect crystal's cell has 128 sites, and meshes that are about as dense. A learned potential proposed the defect's forms and the hops between them, some of several atoms at once, within about 4.5 Å of the boundary. An optimiser of ours then relaxed on r²SCAN's forces the forms that might be lowest, and the forms and saddles of the lowest routes, aiming at 0.03 eV/Å, on 6 k-points and with a Gaussian smearing of 0.25 eV. Those runs had no spin. It passed by those of the host's hops that the potential, corrected by the case's DFT results, put about 0.3 eV or more under their route's top. Hops in which atoms pass from site to site in a ring round the cell were left out. Each relaxed hop was traced from end to end, in steps that move no atom by more than about 1 Å, so a short one may have no points but its ends and its top. No frequencies were calculated. Each energy is a single point on 30 k-points, with a search for lower electronic states, extrapolated from a smearing of 0.15 eV. There the program solves a few k-points and interpolates to the rest, and the search's trials take a coarser mesh. The other methods are such single points on r²SCAN's deciding structures, on 30 k-points, scaled to their own volume of Mo: PBEsol (330 eV, lengths × 0.9932) and RPBE (330 eV, lengths × 1.008). Lengths, charges and moments are r²SCAN's. A route is a chain of hops that carries Ar on without end, at least partly along the named direction, and its migration barrier is its highest point over that defect's lowest form. A guest and its vacancy or extra atom travel together, within about half the cell's width, so routes on which they part are left out. Each activation energy counts from the lowest state in its own cell, so where the boundary binds the mover it can have a higher one than the crystal and still carry more. An activation energy adds the cost of forming that defect from the lowest state of Ar in the same cell, with the host's atoms taken from or given to the perfect crystal.", "known_errors": "In random cases without a gap, a second search, twice as hard and on another potential, changed the easiest direction's value by 0.03 eV on average (2% of the mean value), and by over 0.1 eV in 4 of 32, and the other direction's by 0.02 eV on average (1% of the mean value), and by over 0.1 eV in 3 of 32. In tests, mostly of metals' grain boundaries, a new search in a cell of about twice the area changed the easiest direction's value by 0.15 eV on average (8% of the mean value), and by over 0.1 eV in 7 of 12, and the other direction's by 0.13 eV on average (6% of the mean value), and by over 0.1 eV in 3 of 11. One ordered boundary or interface at 0 K isn't a real one, which is more disordered and has many routes.", "lab_check": "This sort missed its lab check, of activation energies in metals. Differences between guests in one metal were off by 0.41 eV, or 148% of their measured size. Differences between metals' self-diffusion were off by 0.50 eV, or 54% of their measured size. Most guests' measurements are of the triple product, which includes segregation, and were compared with the route's top over the guest in the perfect crystal. The median of three of our higher-energy boundaries stood for a polycrystal. Each was taken in its easiest direction, though a real polycrystal needs the harder ones too.", "clean_boundary": {"method": "r²SCAN", "crystal": "bcc", "sigma": 3, "disorientation_deg": 60.0, "energy_J_m2": 2.026, "excess_volume_A": 0.26, "work_of_separation_J_m2": 4.41, "roomiest_hole_radius_A": 2.1, "roomiest_hole_radius_in_the_bulk_A": 1.76, "repeat_in_coincidence_cells": 1, "found_by": "A search of 2,861 trials on interatomic potentials, ranked by the learned PET-MAD, varied the grains' slide, the boundary's number of atoms and its repeat, at the crystal's composition. r²SCAN relaxed the lowest candidates, and this is the lowest of those that ended soundly, or the simplest that ties with it. Another form lies within 3% of its energy."}, "in_the_perfect_crystal": [{"defect": "Ar on a site", "searched": {"PET-MAD": {"starts": 5, "forms": 1}, "r²SCAN": {"forms": 1}}, "forms": [{"form": "A", "Ar": {"neighbours_A": {"Mo": [2.77, 2.77, 2.77, 2.78, 2.78, 2.78, 2.78, 2.78, 3.2, 3.2, 3.2, 3.2, 3.2, 3.2]}, "next_atom_beyond_those_A": 4.46, "Voronoi_volume_A3": 16.5, "from_the_nearest_Mo_site_A": 0.0, "Bader_charge_e": -0.3}, "over_the_lowest_form_eV": {"r²SCAN": 0.0}}], "lowest_form_over_the_lowest_state_of_Ar_here_eV": {"r²SCAN": 0.0, "PBEsol": 0.0, "RPBE": 0.0}}, {"defect": "Ar in place of Mo, with one Mo vacancy", "searched": {"PET-MAD": {"starts": 25, "forms": 6, "paths": 12}, "r²SCAN": {"forms": 2, "paths": 1}}, "forms": [{"form": "A", "Ar": {"neighbours_A": {"Mo": [2.7, 2.7, 2.7, 2.7, 2.71, 2.71]}, "next_atom_beyond_those_A": 3.45, "Voronoi_volume_A3": 20.2, "from_the_nearest_Mo_site_A": 1.36, "Bader_charge_e": -0.22}, "emptiest_Mo_site_before_it_was_emptied": {"neighbours_A": {"Mo": [2.73, 2.73, 2.73, 2.73, 2.73, 2.73, 2.73, 2.73, 3.15, 3.15, 3.15, 3.15, 3.15, 3.15]}, "next_atom_beyond_those_A": 4.46, "Voronoi_volume_A3": 15.6}, "nearest_atom_to_that_site_now_A": 1.37, "Ar_to_that_A": 1.37, "over_the_lowest_form_eV": {"r²SCAN": 0.0}}, {"form": "B", "Ar": {"neighbours_A": {"Mo": [2.71, 2.72, 2.77, 2.78, 2.79, 2.79, 2.85, 2.85, 3.14, 3.15, 3.2, 3.2, 3.25, 3.26]}, "next_atom_beyond_those_A": 4.4, "Voronoi_volume_A3": 16.5, "from_the_nearest_Mo_site_A": 0.1, "Bader_charge_e": -0.29}, "emptiest_Mo_site_before_it_was_emptied": {"neighbours_A": {"Mo": [2.73, 2.73, 2.73, 2.73, 2.73, 2.73, 2.73, 2.73, 3.15, 3.15, 3.15, 3.15, 3.15, 3.15]}, "next_atom_beyond_those_A": 4.46, "Voronoi_volume_A3": 15.6}, "nearest_atom_to_that_site_now_A": 2.68, "Ar_to_that_A": 4.36, "over_the_lowest_form_eV": {"r²SCAN": 1.9}}], "lowest_form_over_the_lowest_state_of_Ar_here_eV": {"r²SCAN": 1.16, "PBEsol": 1.44, "RPBE": 1.12}, "main_hops": [{"hop": 1, "between_forms": ["A", "B"], "atoms_that_move_A": [["Mo", 2.7], ["Ar", 1.29]], "Ar_at_the_top": {"neighbours_A": {"Mo": [2.61, 2.62, 2.71, 2.75, 2.88, 2.93, 3.03, 3.04, 3.05, 3.05, 3.27]}, "next_atom_beyond_those_A": 3.46, "Voronoi_volume_A3": 17.3, "Bader_charge_e": -0.27}, "top_over_its_two_ends_eV": {"r²SCAN": [2.59, 0.7]}, "top_over_the_lowest_form_eV": {"r²SCAN": 2.59}}], "lowest_route_in_any_direction": {"hops_in_a_repeat": 4, "repeat_A": 3.15, "highest_hop": 1, "migration_barrier_eV": {"r²SCAN": 2.59, "PBEsol": 2.35, "RPBE": 2.33}}}, {"defect": "Ar as an interstitial, or on a site beside an interstitial Mo atom", "searched": {"PET-MAD": {"starts": 46, "forms": 4, "paths": 310}, "r²SCAN": {"forms": 1, "paths": 4, "further_tops_looked_at": 11}}, "forms": [{"form": "A", "Ar": {"neighbours_A": {"Mo": [2.21, 2.21, 2.21, 2.21]}, "next_atom_beyond_those_A": 2.91, "Voronoi_volume_A3": 13.0, "from_the_nearest_Mo_site_A": 1.76, "Bader_charge_e": -0.53}, "over_the_lowest_form_eV": {"r²SCAN": 0.0}}], "lowest_form_over_the_lowest_state_of_Ar_here_eV": {"r²SCAN": 4.26, "PBEsol": 4.33, "RPBE": 4.32}, "main_hops": [{"hop": 1, "between_forms": ["A", "A"], "atoms_that_move_A": [["Ar", 1.11]], "Ar_at_the_top": {"neighbours_A": {"Mo": [2.19, 2.19, 2.19, 2.46, 2.46]}, "next_atom_beyond_those_A": 2.98, "Voronoi_volume_A3": 13.1, "Bader_charge_e": -0.53}, "top_over_its_two_ends_eV": {"r²SCAN": [0.21, 0.21]}, "top_over_the_lowest_form_eV": {"r²SCAN": 0.21}}], "lowest_route_in_any_direction": {"hops_in_a_repeat": 4, "repeat_A": 3.15, "highest_hop": 1, "migration_barrier_eV": {"r²SCAN": 0.21, "PBEsol": 0.19, "RPBE": 0.2}}}], "at_the_boundary": [{"defect": "Ar on a site", "searched": {"PET-MAD": {"starts": 25, "forms": 9}, "r²SCAN": {"forms": 3}}, "forms": [{"form": "A", "Ar": {"height_A": 1.31, "neighbours_A": {"Mo": [2.53, 2.55, 2.56]}, "next_atom_beyond_those_A": 2.92, "Voronoi_volume_A3": 18.1, "from_the_nearest_Mo_site_A": 0.61, "Bader_charge_e": -0.25}, "over_the_lowest_form_eV": {"r²SCAN": 0.0}}], "lowest_form_over_the_lowest_state_of_Ar_here_eV": {"r²SCAN": 0.0, "PBEsol": 0.0, "RPBE": 0.07}}, {"defect": "Ar in place of Mo, with one Mo vacancy", "searched": {"PET-MAD": {"starts": 261, "forms": 308, "paths": 990}, "r²SCAN": {"forms": 32, "paths": 16, "further_tops_looked_at": 31}}, "forms": [{"form": "A", "Ar": {"height_A": 0.01, "neighbours_A": {"Mo": [3.2, 3.21, 3.24, 3.26, 3.3, 3.31, 3.31, 3.31, 3.32, 3.75, 3.76, 3.8, 3.81, 3.85, 3.86, 3.89, 3.9]}, "next_atom_beyond_those_A": 4.56, "Voronoi_volume_A3": 26.3, "from_the_nearest_Mo_site_A": 1.22, "Bader_charge_e": -0.18}, "emptiest_Mo_site_before_it_was_emptied": {"height_A": 1.21, "neighbours_A": {"Mo": [2.44, 2.57, 2.66, 2.67, 2.67, 2.73, 2.87, 2.95, 3.05, 3.05, 3.05]}, "next_atom_beyond_those_A": 3.91, "Voronoi_volume_A3": 15.4}, "nearest_atom_to_that_site_now_A": 1.23, "Ar_to_that_A": 1.23, "over_the_lowest_form_eV": {"r²SCAN": 0.0}}, {"form": "B", "Ar": {"height_A": 2.23, "neighbours_A": {"Mo": [2.56, 2.65, 2.72, 2.74]}, "next_atom_beyond_those_A": 3.34, "Voronoi_volume_A3": 21.9, "from_the_nearest_Mo_site_A": 0.94, "Bader_charge_e": -0.2}, "emptiest_Mo_site_before_it_was_emptied": {"height_A": 1.22, "neighbours_A": {"Mo": [2.44, 2.57, 2.66, 2.67, 2.67, 2.74, 2.83, 2.96, 3.05, 3.05, 3.05]}, "next_atom_beyond_those_A": 3.89, "Voronoi_volume_A3": 15.4}, "nearest_atom_to_that_site_now_A": 2.13, "Ar_to_that_A": 2.13, "host_atoms_well_off_their_sites": 4, "over_the_lowest_form_eV": {"r²SCAN": 0.04}}, {"form": "C", "Ar": {"height_A": 2.22, "neighbours_A": {"Mo": [2.56, 2.64, 2.69, 2.77]}, "next_atom_beyond_those_A": 3.34, "Voronoi_volume_A3": 21.9, "from_the_nearest_Mo_site_A": 0.96, "Bader_charge_e": -0.2}, "emptiest_Mo_site_before_it_was_emptied": {"height_A": 1.21, "neighbours_A": {"Mo": [2.44, 2.57, 2.66, 2.67, 2.67, 2.73, 2.87, 2.95, 3.05, 3.05, 3.05]}, "next_atom_beyond_those_A": 3.91, "Voronoi_volume_A3": 15.4}, "nearest_atom_to_that_site_now_A": 2.11, "Ar_to_that_A": 2.11, "host_atoms_well_off_their_sites": 4, "over_the_lowest_form_eV": {"r²SCAN": 0.06}}, {"form": "D", "Ar": {"height_A": 1.4, "neighbours_A": {"Mo": [2.52, 2.52, 2.56, 2.64, 2.76]}, "next_atom_beyond_those_A": 3.18, "Voronoi_volume_A3": 18.4, "from_the_nearest_Mo_site_A": 0.92, "Bader_charge_e": -0.29}, "emptiest_Mo_site_before_it_was_emptied": {"height_A": 1.22, "neighbours_A": {"Mo": [2.44, 2.57, 2.66, 2.67, 2.67, 2.74, 2.83, 2.96, 3.05, 3.05, 3.05]}, "next_atom_beyond_those_A": 3.89, "Voronoi_volume_A3": 15.4}, "nearest_atom_to_that_site_now_A": 1.6, "Ar_to_that_A": 4.25, "host_atoms_well_off_their_sites": 3, "over_the_lowest_form_eV": {"r²SCAN": 0.81}}, {"form": "E", "Ar": {"height_A": 1.45, "neighbours_A": {"Mo": [2.49, 2.54, 2.55, 2.65, 2.79]}, "next_atom_beyond_those_A": 3.14, "Voronoi_volume_A3": 18.5, "from_the_nearest_Mo_site_A": 1.06, "Bader_charge_e": -0.28}, "emptiest_Mo_site_before_it_was_emptied": {"height_A": 1.21, "neighbours_A": {"Mo": [2.44, 2.57, 2.66, 2.67, 2.67, 2.73, 2.87, 2.95, 3.05, 3.05, 3.05]}, "next_atom_beyond_those_A": 3.91, "Voronoi_volume_A3": 15.4}, "nearest_atom_to_that_site_now_A": 1.37, "Ar_to_that_A": 4.02, "host_atoms_well_off_their_sites": 3, "over_the_lowest_form_eV": {"r²SCAN": 0.82}}, {"form": "F", "Ar": {"height_A": 1.82, "neighbours_A": {"Mo": [2.33, 2.48, 2.51, 2.7, 2.87]}, "next_atom_beyond_those_A": 3.07, "Voronoi_volume_A3": 16.9, "from_the_nearest_Mo_site_A": 0.94, "Bader_charge_e": -0.33}, "emptiest_Mo_site_before_it_was_emptied": {"height_A": 1.22, "neighbours_A": {"Mo": [2.44, 2.57, 2.66, 2.67, 2.67, 2.74, 2.83, 2.96, 3.05, 3.05, 3.05]}, "next_atom_beyond_those_A": 3.89, "Voronoi_volume_A3": 15.4}, "nearest_atom_to_that_site_now_A": 2.16, "Ar_to_that_A": 4.35, "host_atoms_well_off_their_sites": 3, "over_the_lowest_form_eV": {"r²SCAN": 1.41}}, {"form": "G", "Ar": {"height_A": 2.06, "neighbours_A": {"Mo": [2.38, 2.57, 2.57]}, "next_atom_beyond_those_A": 2.83, "Voronoi_volume_A3": 19.5, "from_the_nearest_Mo_site_A": 1.5, "Bader_charge_e": -0.25}, "emptiest_Mo_site_before_it_was_emptied": {"height_A": 1.22, "neighbours_A": {"Mo": [2.44, 2.57, 2.66, 2.67, 2.67, 2.74, 2.83, 2.96, 3.05, 3.05, 3.05]}, "next_atom_beyond_those_A": 3.89, "Voronoi_volume_A3": 15.4}, "nearest_atom_to_that_site_now_A": 2.1, "Ar_to_that_A": 3.68, "host_atoms_well_off_their_sites": 5, "over_the_lowest_form_eV": {"r²SCAN": 1.53}}, {"form": "H", "Ar": {"height_A": 2.04, "neighbours_A": {"Mo": [2.38, 2.57, 2.57, 2.82, 2.9]}, "next_atom_beyond_those_A": 3.2, "Voronoi_volume_A3": 19.4, "from_the_nearest_Mo_site_A": 1.47, "Bader_charge_e": -0.25}, "emptiest_Mo_site_before_it_was_emptied": {"height_A": 1.21, "neighbours_A": {"Mo": [2.44, 2.57, 2.66, 2.67, 2.67, 2.73, 2.87, 2.95, 3.05, 3.05, 3.05]}, "next_atom_beyond_those_A": 3.91, "Voronoi_volume_A3": 15.4}, "nearest_atom_to_that_site_now_A": 2.13, "Ar_to_that_A": 3.66, "host_atoms_well_off_their_sites": 5, "over_the_lowest_form_eV": {"r²SCAN": 1.6}}, {"form": "I", "Ar": {"height_A": 1.63, "neighbours_A": {"Mo": [2.35, 2.39, 2.6, 2.61, 2.68, 2.84]}, "next_atom_beyond_those_A": 3.12, "Voronoi_volume_A3": 16.0, "from_the_nearest_Mo_site_A": 0.83, "Bader_charge_e": -0.38}, "emptiest_Mo_site_before_it_was_emptied": {"height_A": 1.21, "neighbours_A": {"Mo": [2.44, 2.57, 2.66, 2.67, 2.67, 2.73, 2.87, 2.95, 3.05, 3.05, 3.05]}, "next_atom_beyond_those_A": 3.91, "Voronoi_volume_A3": 15.4}, "nearest_atom_to_that_site_now_A": 2.16, "Ar_to_that_A": 3.8, "host_atoms_well_off_their_sites": 4, "over_the_lowest_form_eV": {"r²SCAN": 1.62}}], "lowest_form_over_the_lowest_state_of_Ar_here_eV": {"r²SCAN": 0.16, "PBEsol": 0.57, "RPBE": 0.0}, "main_hops": [{"hop": 1, "between_forms": ["F", "D"], "atoms_that_move_A": [["Ar", 1.67], ["Mo", 1.04]], "Ar_at_the_top": {"height_A": 1.64, "neighbours_A": {"Mo": [2.37, 2.5, 2.62, 2.72, 2.76, 2.79, 3.02]}, "next_atom_beyond_those_A": 3.27, "Voronoi_volume_A3": 16.9, "Bader_charge_e": -0.33}, "top_over_its_two_ends_eV": {"r²SCAN": [0.21, 0.81]}, "top_over_the_lowest_form_eV": {"r²SCAN": 1.62}}, {"hop": 2, "between_forms": ["I", "E"], "atoms_that_move_A": [["Ar", 1.12], ["Mo", 0.89], ["Mo", 0.86]], "Ar_at_the_top": {"height_A": 1.69, "neighbours_A": {"Mo": [2.33, 2.41, 2.54, 2.73, 2.84, 2.93, 2.93]}, "next_atom_beyond_those_A": 3.1, "Voronoi_volume_A3": 16.2, "Bader_charge_e": -0.37}, "top_over_its_two_ends_eV": {"r²SCAN": [0.02, 0.82]}, "top_over_the_lowest_form_eV": {"r²SCAN": 1.64}}, {"hop": 3, "between_forms": ["B", "G"], "atoms_that_move_A": [["Mo", 2.45]], "Mo_at_the_top": {"height_A": 2.1, "neighbours_A": {"Mo": [2.35, 2.41, 2.56]}, "next_atom_beyond_those_A": 2.83, "Voronoi_volume_A3": 18.0, "Bader_charge_e": -0.05}, "top_over_its_two_ends_eV": {"r²SCAN": [1.95, 0.47]}, "top_over_the_lowest_form_eV": {"r²SCAN": 1.99}}, {"hop": 4, "between_forms": ["C", "H"], "atoms_that_move_A": [["Mo", 2.48]], "Mo_at_the_top": {"height_A": 2.08, "neighbours_A": {"Mo": [2.34, 2.41, 2.56]}, "next_atom_beyond_those_A": 2.84, "Voronoi_volume_A3": 18.0, "Bader_charge_e": -0.05}, "top_over_its_two_ends_eV": {"r²SCAN": [2.04, 0.5]}, "top_over_the_lowest_form_eV": {"r²SCAN": 2.1}}], "lowest_route_along_[1-10]": {"hops_in_a_repeat": 14, "repeat_A": {"[1-10]": 4.46, "[11-2]": 0.0}, "highest_hop": 3, "migration_barrier_eV": {"r²SCAN": 1.99, "PBEsol": 1.93, "RPBE": 2.12}}, "lowest_route_along_[11-2]": {"hops_in_a_repeat": 15, "repeat_A": {"[1-10]": 2.23, "[11-2]": 3.86}, "highest_hop": 4, "migration_barrier_eV": {"r²SCAN": 2.1, "PBEsol": 2.03, "RPBE": 2.22}}}, {"defect": "Ar as an interstitial, or on a site beside an interstitial Mo atom", "searched": {"PET-MAD": {"starts": 211, "forms": 56, "paths": 719}, "r²SCAN": {"forms": 16, "paths": 8, "further_tops_looked_at": 25}}, "forms": [{"form": "A", "Ar": {"height_A": 0.02, "neighbours_A": {"Mo": [2.59, 2.69, 2.69, 2.99, 3.05, 3.06, 3.13, 3.16, 3.16, 3.18, 3.22, 3.23, 3.25]}, "next_atom_beyond_those_A": 3.67, "Voronoi_volume_A3": 19.0, "from_the_nearest_Mo_site_A": 0.37, "Bader_charge_e": -0.23}, "Mo_atom_farthest_off_a_site": {"height_A": 0.02, "neighbours_A": {"Mo": [2.34, 2.34]}, "next_atom_beyond_those_A": 2.69, "Voronoi_volume_A3": 14.6, "from_the_nearest_Mo_site_A": 1.93}, "Ar_to_that_A": 2.69, "host_atoms_well_off_their_sites": 1, "over_the_lowest_form_eV": {"r²SCAN": 0.0}}, {"form": "B", "Ar": {"height_A": 0.04, "neighbours_A": {"Mo": [2.58, 2.69, 2.7, 2.99, 3.04, 3.06, 3.12, 3.16, 3.18, 3.2, 3.21, 3.21, 3.25]}, "next_atom_beyond_those_A": 3.67, "Voronoi_volume_A3": 19.0, "from_the_nearest_Mo_site_A": 0.37, "Bader_charge_e": -0.23}, "Mo_atom_farthest_off_a_site": {"height_A": 0.01, "neighbours_A": {"Mo": [2.34, 2.34]}, "next_atom_beyond_those_A": 2.69, "Voronoi_volume_A3": 14.6, "from_the_nearest_Mo_site_A": 1.93}, "Ar_to_that_A": 2.69, "host_atoms_well_off_their_sites": 1, "over_the_lowest_form_eV": {"r²SCAN": 0.0}}, {"form": "C", "Ar": {"height_A": 0.03, "neighbours_A": {"Mo": [2.39, 2.42, 2.47, 2.47, 2.47]}, "next_atom_beyond_those_A": 2.9, "Voronoi_volume_A3": 15.7, "from_the_nearest_Mo_site_A": 1.48, "Bader_charge_e": -0.38}, "host_atoms_well_off_their_sites": 1, "over_the_lowest_form_eV": {"r²SCAN": 0.12}}, {"form": "D", "Ar": {"height_A": 0.02, "neighbours_A": {"Mo": [2.39, 2.43, 2.46, 2.47, 2.47]}, "next_atom_beyond_those_A": 2.91, "Voronoi_volume_A3": 15.7, "from_the_nearest_Mo_site_A": 1.48, "Bader_charge_e": -0.38}, "host_atoms_well_off_their_sites": 1, "over_the_lowest_form_eV": {"r²SCAN": 0.12}}], "lowest_form_over_the_lowest_state_of_Ar_here_eV": {"r²SCAN": 1.04, "PBEsol": 1.25, "RPBE": 1.08}, "main_hops": [{"hop": 1, "between_forms": ["one that isn't listed", "one that isn't listed"], "atoms_that_move_A": [["Mo", 1.78]], "Mo_at_the_top": {"height_A": 0.0, "neighbours_A": {"Ar": [2.37], "Mo": [2.53, 2.54]}, "next_atom_beyond_those_A": 2.95, "Voronoi_volume_A3": 17.1, "Bader_charge_e": 0.11}, "top_over_the_lowest_form_eV": {"r²SCAN": 0.49}}, {"hop": 2, "between_forms": ["C", "one that isn't listed"], "atoms_that_move_A": [["Ar", 2.31], ["Mo", 1.12], ["Mo", 1.12]], "Ar_at_the_top": {"height_A": 0.06, "neighbours_A": {"Mo": [2.32, 2.35, 2.36, 2.61, 2.72, 2.72, 2.78, 2.99, 3.0]}, "next_atom_beyond_those_A": 3.41, "Voronoi_volume_A3": 14.3, "Bader_charge_e": -0.44}, "top_over_the_lowest_form_eV": {"r²SCAN": 0.5}}, {"hop": 3, "between_forms": ["one that isn't listed", "B"], "atoms_that_move_A": [["Mo", 1.25], ["Ar", 1.23]], "Ar_at_the_top": {"height_A": 0.1, "neighbours_A": {"Mo": [2.47, 2.51, 2.53, 2.62, 2.75, 2.84, 3.05, 3.06, 3.21]}, "next_atom_beyond_those_A": 3.57, "Voronoi_volume_A3": 17.5, "Bader_charge_e": -0.3}, "top_over_the_lowest_form_eV": {"r²SCAN": 0.51}}, {"hop": 4, "between_forms": ["B", "C"], "atoms_that_move_A": [["Ar", 1.28], ["Mo", 1.25]], "Ar_at_the_top": {"height_A": 0.07, "neighbours_A": {"Mo": [2.47, 2.52, 2.53, 2.67, 2.68, 2.87, 3.02, 3.06, 3.21]}, "next_atom_beyond_those_A": 3.56, "Voronoi_volume_A3": 17.5, "Bader_charge_e": -0.3}, "top_over_its_two_ends_eV": {"r²SCAN": [0.51, 0.39]}, "top_over_the_lowest_form_eV": {"r²SCAN": 0.51}}, {"hop": 5, "between_forms": ["one that isn't listed", "one that isn't listed"], "atoms_that_move_A": [["Mo", 1.24], ["Ar", 1.21]], "Ar_at_the_top": {"height_A": 0.09, "neighbours_A": {"Mo": [2.47, 2.5, 2.52, 2.61, 2.77, 2.85, 3.05, 3.07, 3.21]}, "next_atom_beyond_those_A": 3.57, "Voronoi_volume_A3": 17.5, "Bader_charge_e": -0.3}, "top_over_the_lowest_form_eV": {"r²SCAN": 0.51}}, {"hop": 6, "between_forms": ["A", "D"], "atoms_that_move_A": [["Ar", 1.26], ["Mo", 1.25]], "Ar_at_the_top": {"height_A": 0.04, "neighbours_A": {"Mo": [2.47, 2.52, 2.52, 2.66, 2.68, 2.9, 3.0, 3.07, 3.2]}, "next_atom_beyond_those_A": 3.55, "Voronoi_volume_A3": 17.5, "Bader_charge_e": -0.3}, "top_over_its_two_ends_eV": {"r²SCAN": [0.52, 0.4]}, "top_over_the_lowest_form_eV": {"r²SCAN": 0.52}}], "lowest_route_along_[1-10]": {"hops_in_a_repeat": 3, "repeat_A": {"[1-10]": 4.46, "[11-2]": 0.0}, "highest_hop": 4, "migration_barrier_eV": {"r²SCAN": 0.51, "PBEsol": 0.44, "RPBE": 0.59}}, "lowest_route_along_[11-2]": {"hops_in_a_repeat": 6, "repeat_A": {"[1-10]": 2.23, "[11-2]": 3.86}, "highest_hop": 6, "migration_barrier_eV": {"r²SCAN": 0.52, "PBEsol": 0.44, "RPBE": 0.59}}}], "result": {"in the perfect crystal": {"carried_in_r²SCAN_by": "Ar in place of Mo, with one Mo vacancy", "activation_energy_eV": {"r²SCAN": 3.76, "PBEsol": 3.79, "RPBE": 3.45}}, "along [1-10]": {"carried_in_r²SCAN_by": "Ar as an interstitial, or on a site beside an interstitial Mo atom", "activation_energy_eV": {"r²SCAN": 1.55, "PBEsol": 1.68, "RPBE": 1.67}}, "along [11-2]": {"carried_in_r²SCAN_by": "Ar as an interstitial, or on a site beside an interstitial Mo atom", "activation_energy_eV": {"r²SCAN": 1.56, "PBEsol": 1.69, "RPBE": 1.67}}, "segregation_energy_eV_negative_if_bound": {"r²SCAN": -1.9, "PBEsol": -1.6, "RPBE": -1.7}, "easiest_top_over_the_lowest_state_in_the_perfect_crystal_eV": {"r²SCAN": -0.35, "PBEsol": 0.08, "RPBE": -0.04}, "easiest_direction_less_the_perfect_crystal_eV": {"r²SCAN": -2.2, "PBEsol": -2.11, "RPBE": -1.78}, "agreement": "The methods agree on the sign. In r²SCAN, PBEsol and RPBE the activation energy is lower along the boundary. They span 0.42 eV, or 19% of the largest.", "with_the_segregation_energy_counted": {"about": "That difference plus the segregation energy is the change in the activation energy of the flux of Ar, while it's dilute and in equilibrium with the perfect crystal. A strongly bound one soon fills its sites, and then gains less.", "easiest_direction_less_the_perfect_crystal_eV": {"r²SCAN": -4.1, "PBEsol": -3.71, "RPBE": -3.49}, "agreement": "The methods agree on the sign. In r²SCAN, PBEsol and RPBE that flux has a lower activation energy along the boundary. They span 0.61 eV, or 15% of the largest."}, "log10_rates": {"about": "The common logarithm of (kT/h) exp(−E/kT), per second, with that activation energy as E. The prefactor is assumed, and entropies and correlation are left out, so it may be off by a few powers of ten.", "at_100_C": {"easiest direction": {"r²SCAN": -8.0, "PBEsol": -9.8, "RPBE": -9.7, "spread": 1.8}, "perfect crystal": {"r²SCAN": -37.9, "PBEsol": -38.3, "RPBE": -33.7, "spread": 4.6}}, "at_400_C": {"easiest direction": {"r²SCAN": 1.5, "PBEsol": 0.6, "RPBE": 0.6, "spread": 0.9}, "perfect crystal": {"r²SCAN": -15.0, "PBEsol": -15.2, "RPBE": -12.7, "spread": 2.5}}}}, "structures": {"of": "Ar as an interstitial, or on a site beside an interstitial Mo atom, at the boundary, relaxed in r²SCAN", "cell_A": [[8.9117, 0.0, 0.0], [4.4559, 7.7178, 0.0], [0.0, 0.0, 27.8113]], "boundary_at_z_A": 13.91, "symbols": "Mo Mo Mo Mo Mo Mo Mo Mo Mo Mo Mo Mo Mo Mo Mo Mo Mo Mo Mo Mo Mo Mo Mo Mo Mo Mo Mo Mo Mo Mo Mo Mo Mo Mo Mo Mo Mo Mo Mo Mo Mo Mo Mo Mo Mo Mo Mo Mo Mo Mo Mo Mo Mo Mo Mo Mo Mo Mo Mo Mo Mo Mo Mo Mo Mo Mo Mo Mo Mo Mo Mo Mo Mo Mo Mo Mo Mo Mo Mo Mo Mo Mo Mo Mo Mo Mo Mo Mo Mo Mo Mo Mo Mo Mo Mo Mo Mo Mo Mo Mo Mo Mo Mo Mo Mo Mo Mo Mo Mo Mo Mo Mo Mo Mo Mo Mo Mo Mo Mo Mo Ar", "lowest_form_A": [[3.34, 1.93, 0.01], [1.06, 0.78, 1.22], [5.52, 3.34, 1.92], [5.62, 3.09, 25.91], [1.17, 0.51, 26.6], [5.57, 5.79, 0.01], [3.29, 4.64, 1.22], [7.74, 7.2, 1.92], [7.85, 6.95, 25.91], [3.4, 4.37, 26.6], [7.8, 1.93, 0.01], [5.51, 0.78, 1.22], [9.97, 3.34, 1.92], [10.08, 3.09, 25.91], [5.63, 0.51, 26.6], [10.03, 5.79, 0.01], [7.74, 4.64, 1.22], [12.2, 7.2, 1.92], [12.31, 6.95, 25.91], [7.85, 4.37, 26.6], [3.29, 2.06, 2.83], [1.06, 0.76, 3.76], [5.52, 3.34, 4.64], [3.29, 2.05, 5.53], [1.06, 0.76, 6.44], [5.53, 3.32, 7.34], [3.3, 2.03, 8.24], [1.06, 0.75, 9.16], [5.54, 3.3, 10.02], [3.31, 2.0, 10.93], [1.07, 0.73, 11.95], [5.52, 3.31, 12.64], [3.38, 1.92, 13.92], [5.56, 3.17, 15.15], [1.14, 0.57, 15.89], [3.39, 1.81, 16.9], [5.63, 3.11, 17.8], [1.16, 0.55, 18.67], [3.39, 1.82, 19.58], [5.63, 3.1, 20.48], [1.16, 0.53, 21.38], [3.4, 1.81, 22.29], [5.62, 3.09, 23.19], [1.17, 0.52, 24.06], [3.4, 1.8, 24.99], [5.52, 5.92, 2.83], [3.29, 4.62, 3.76], [7.74, 7.2, 4.63], [5.52, 5.9, 5.53], [3.29, 4.62, 6.43], [7.75, 7.19, 7.34], [5.53, 5.9, 8.24], [3.3, 4.61, 9.07], [7.74, 7.18, 10.04], [5.55, 5.89, 10.92], [3.32, 4.6, 11.6], [7.66, 7.21, 12.63], [5.59, 5.77, 13.9], [7.76, 7.04, 15.23], [3.4, 4.39, 16.24], [5.64, 5.7, 16.9], [7.83, 6.99, 17.78], [3.39, 4.4, 18.76], [5.62, 5.69, 19.58], [7.84, 6.97, 20.48], [3.39, 4.39, 21.39], [5.62, 5.67, 22.29], [7.85, 6.95, 23.19], [3.4, 4.38, 24.06], [5.63, 5.66, 24.99], [7.74, 2.06, 2.83], [5.52, 0.76, 3.76], [9.97, 3.34, 4.63], [7.75, 2.05, 5.53], [5.52, 0.75, 6.44], [9.97, 3.32, 7.34], [7.75, 2.04, 8.24], [5.52, 0.75, 9.15], [9.97, 3.29, 10.03], [7.72, 2.04, 10.96], [5.53, 0.78, 11.87], [9.95, 3.21, 12.61], [7.72, 1.98, 13.91], [10.02, 3.03, 15.18], [5.62, 0.61, 15.95], [7.8, 1.86, 16.87], [10.05, 3.1, 17.79], [5.62, 0.54, 18.67], [7.84, 1.83, 19.58], [10.07, 3.1, 20.48], [5.62, 0.52, 21.38], [7.85, 1.81, 22.3], [10.08, 3.09, 23.19], [5.62, 0.52, 24.06], [7.85, 1.8, 24.99], [9.97, 5.92, 2.84], [7.75, 4.62, 3.76], [12.2, 7.2, 4.63], [9.97, 5.91, 5.53], [7.76, 4.62, 6.44], [12.21, 7.2, 7.34], [9.97, 5.9, 8.27], [7.75, 4.6, 9.15], [12.22, 7.2, 10.03], [9.96, 5.9, 10.9], [7.72, 4.57, 11.86], [12.28, 7.22, 12.63], [3.12, 4.63, 13.93], [12.36, 7.1, 15.2], [7.8, 4.38, 15.95], [10.05, 5.7, 16.91], [12.3, 7.0, 17.8], [7.84, 4.4, 18.67], [10.07, 5.69, 19.56], [12.3, 6.98, 20.49], [7.85, 4.39, 21.38], [10.08, 5.67, 22.3], [12.31, 6.95, 23.19], [7.85, 4.38, 24.06], [10.08, 5.66, 24.99], [9.7, 5.97, 13.88]], "top_of_the_easiest_route_A": [[3.34, 1.93, 0.01], [1.06, 0.78, 1.22], [5.52, 3.34, 1.92], [5.62, 3.09, 25.91], [1.17, 0.51, 26.6], [5.57, 5.79, 0.01], [3.29, 4.64, 1.22], [7.74, 7.2, 1.92], [7.85, 6.95, 25.91], [3.4, 4.37, 26.6], [7.8, 1.93, 0.01], [5.51, 0.78, 1.22], [9.97, 3.34, 1.92], [10.08, 3.09, 25.91], [5.63, 0.51, 26.6], [10.03, 5.79, 0.01], [7.74, 4.64, 1.22], [12.2, 7.2, 1.92], [12.31, 6.95, 25.91], [7.85, 4.37, 26.6], [3.29, 2.06, 2.84], [1.07, 0.77, 3.77], [5.52, 3.34, 4.64], [3.3, 2.06, 5.54], [1.08, 0.77, 6.45], [5.54, 3.33, 7.35], [3.3, 2.05, 8.27], [1.08, 0.76, 9.17], [5.55, 3.33, 10.02], [3.3, 2.05, 10.97], [1.05, 0.74, 11.92], [5.69, 3.34, 12.61], [3.34, 3.61, 13.84], [5.72, 3.19, 15.21], [1.11, 0.52, 15.92], [3.36, 1.81, 16.89], [5.62, 3.11, 17.8], [1.15, 0.53, 18.66], [3.38, 1.81, 19.55], [5.62, 3.09, 20.48], [1.16, 0.52, 21.37], [3.39, 1.8, 22.29], [5.62, 3.09, 23.18], [1.16, 0.52, 24.06], [3.4, 1.79, 24.99], [5.52, 5.92, 2.84], [3.3, 4.63, 3.76], [7.75, 7.2, 4.64], [5.52, 5.91, 5.54], [3.3, 4.62, 6.45], [7.76, 7.2, 7.35], [5.53, 5.91, 8.25], [3.3, 4.63, 9.1], [7.76, 7.18, 10.04], [5.56, 5.91, 10.95], [3.31, 4.67, 11.66], [7.7, 7.04, 12.58], [5.51, 5.79, 13.94], [7.76, 6.83, 15.19], [3.37, 4.42, 16.14], [5.61, 5.7, 16.88], [7.83, 6.96, 17.77], [3.38, 4.39, 18.72], [5.61, 5.68, 19.57], [7.84, 6.96, 20.47], [3.39, 4.38, 21.38], [5.62, 5.66, 22.28], [7.85, 6.94, 23.18], [3.39, 4.38, 24.06], [5.62, 5.66, 24.99], [7.74, 2.06, 2.84], [5.52, 0.77, 3.77], [9.98, 3.34, 4.64], [7.75, 2.05, 5.53], [5.52, 0.77, 6.45], [9.98, 3.33, 7.35], [7.76, 2.05, 8.25], [5.53, 0.76, 9.17], [9.98, 3.32, 10.04], [7.78, 2.0, 10.96], [5.6, 0.71, 11.84], [9.89, 3.3, 12.65], [7.78, 1.85, 13.92], [9.98, 3.09, 15.19], [5.66, 0.5, 15.98], [7.84, 1.78, 16.86], [10.05, 3.1, 17.78], [5.6, 0.52, 18.66], [7.84, 1.81, 19.57], [10.06, 3.09, 20.48], [5.61, 0.52, 21.37], [7.85, 1.8, 22.29], [10.07, 3.09, 23.18], [5.62, 0.52, 24.06], [7.85, 1.8, 24.99], [9.97, 5.92, 2.84], [7.75, 4.63, 3.77], [12.21, 7.2, 4.64], [9.98, 5.91, 5.54], [7.75, 4.62, 6.45], [12.21, 7.21, 7.35], [9.98, 5.91, 8.25], [7.76, 4.61, 9.16], [12.22, 7.21, 10.03], [9.96, 5.9, 10.95], [7.77, 4.6, 11.92], [12.22, 7.13, 12.67], [10.1, 5.74, 13.93], [12.27, 6.94, 15.15], [7.83, 4.4, 15.89], [10.04, 5.68, 16.87], [12.29, 6.98, 17.79], [7.84, 4.38, 18.66], [10.06, 5.68, 19.57], [12.3, 6.96, 20.47], [7.84, 4.38, 21.37], [10.07, 5.66, 22.28], [12.3, 6.95, 23.18], [7.85, 4.38, 24.06], [10.08, 5.66, 24.99], [4.05, 1.2, 13.97]]}, "run_times": ["search for forms and paths on the learned potential PET-MAD, 36 runs (119 to 129 atoms): 1 to 3,125 s each on 8 vCPUs (AMD EPYC 9755).", "search for forms and paths on the learned potential PET-MAD, 2 runs (119 to 121 atoms): 5,542 to 5,737 s each on 16 vCPUs (AMD EPYC 9755, Intel Xeon Platinum 8259CL).", "force constants on the learned potential PET-MAD, from which DFT's optimiser starts, 23 runs (119 to 121 atoms): 36 to 248 s each on 8 vCPUs (AMD EPYC 9755).", "r²SCAN relaxations of forms, paths and saddles in the DFT code, 30 runs (119 to 121 atoms): 12 to 158 s each on one H100.", "r²SCAN single point, with a search for lower electronic states, in the DFT code, 30 runs (119 to 129 atoms): 31 to 51 s each on one H100.", "PBEsol stresses of the perfect crystal, for its lattice, in the DFT code (1 atoms): 5 s on 16 vCPUs (AMD EPYC).", "PBEsol single point, with a search for lower electronic states, in the DFT code, 17 runs (119 to 129 atoms): 20 to 27 s each on one H100.", "RPBE stresses of the perfect crystal, for its lattice, in the DFT code (1 atoms): 4 s on 16 vCPUs (AMD EPYC).", "RPBE single point, with a search for lower electronic states, in the DFT code, 17 runs (119 to 129 atoms): 16 to 25 s each on one H100.", "r²SCAN single point, with a search for lower electronic states, in the DFT code, 2 runs (120 to 128 atoms): 265 to 537 s each on 16 vCPUs (AMD EPYC).", "r²SCAN relaxations of forms, paths and saddles in the DFT code, 16 runs (127 to 129 atoms): 251 to 1,438 s each on 8 vCPUs (AMD EPYC 9755).", "r²SCAN relaxations of forms, paths and saddles in the DFT code, in which at least one calculation stopped for want of memory: 308 s on 8 vCPUs (AMD EPYC 9755).", "r²SCAN relaxations of forms, paths and saddles in the DFT code (129 atoms): 1,036 s on 16 vCPUs (Intel Xeon 6975P-C).", "PBEsol single point, with a search for lower electronic states, in the DFT code (128 atoms): 200 s on 16 vCPUs (AMD EPYC).", "RPBE single point, with a search for lower electronic states, in the DFT code (128 atoms): 136 s on 16 vCPUs (AMD EPYC)."]}